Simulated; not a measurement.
{"formula": "Mg3HgSe4", "space_group": "Pmn2_1", "property": "Seebeck coefficient against doping and temperature", "of": {"carriers": "electrons"}, "method": {"name": "Boltzmann equation at a constant relaxation time, on r²SCAN's bands with spin–orbit coupling and without rVV10", "program": "The DFT code and BoltzTraP2 26.3.1", "known_error": "In our only tests with gaps over 1 eV in r²SCAN, on three oxides and TiCoSb, whose gaps reach 2.2 eV, it fell short of all 14 measured coefficients, typically by a third. Our checks add no k-points between the lines that a note describes, so a value can occasionally be off by several times what they show, above all where many bands cross near an edge, as in a supercell."}, "notes": ["Each mass is that of one parabolic band with as many electrons and the same conductivity or Seebeck coefficient.", "The values without an axis are for grains of all orientations side by side.", "While one sign of carrier conducts, the coefficient depends on how the relaxation time changes with energy, and not on its length. The second set of values has scattering in proportion to the density of states, which in doped crystals missed measurements by more, nearly always falling short, and sometimes had the wrong sign.", "The highest power factor is sought among the dopings of 10¹⁷ to 10²¹ per cm³ that give the coefficient the carriers' own sign, and leave the Fermi level within 0.5 eV of the gap.", "Doping only moves the Fermi level in the static crystal's bands, which is crude at 10²¹ per cm³. Phonon drag and polarons are left out, and whether the crystal can be so doped or so heated isn't calculated.", "The remaining notes are on the crystal's structure and ground state.", "The gap in r²SCAN+rVV10 is typically 20 to 30% too narrow, by our tests."], "values": {"net_doping_per_cm3": [1e+18, 1e+19, 1e+20, 1e+21], "seebeck_coefficient_microvolt_per_K": {"300 K": [-298, -124, -34, null], "600 K": [-389, -201, -67, null], "900 K": [-446, -253, -99, null]}, "seebeck_coefficient_with_scattering_by_density_of_states_microvolt_per_K": {"300 K": [-250, null, -10, null], "600 K": [-334, -149, -23, null], "900 K": [-385, -194, -40, null]}, "seebeck_coefficient_by_axis_microvolt_per_K": {"a": {"300 K": [null, -126, -36, null], "600 K": [-391, -203, -71, null], "900 K": [-451, -259, -109, null]}, "b": {"300 K": [-297, -123, -31, null], "600 K": [-386, -198, -60, null], "900 K": [-440, -247, -86, null]}, "c": {"300 K": [-298, -124, -33, null], "600 K": [-389, -201, -66, null], "900 K": [-445, -253, -97, null]}}, "conductivity_over_relaxation_time_1e18_per_ohm_m_s": {"300 K": [0.12, 1.2, 9.2, null], "600 K": [0.12, 1.1, 8.9, null], "900 K": [0.11, 1.0, 8.3, null]}, "conductivity_over_relaxation_time_by_axis_1e18_per_ohm_m_s": {"a": {"300 K": [null, 1.3, 11, null], "600 K": [0.13, 1.3, 10, null], "900 K": [0.12, 1.2, 10, null]}, "b": {"300 K": [0.11, 1.0, 7.4, null], "600 K": [0.098, 0.94, 7.1, null], "900 K": [0.088, 0.85, 6.5, null]}, "c": {"300 K": [0.13, 1.2, 9.4, null], "600 K": [0.12, 1.1, 9.1, null], "900 K": [0.11, 1.1, 8.5, null]}}, "fermi_level_above_the_conduction_band_bottom_eV": {"300 K": [-0.02, 0.07, 0.31, null], "600 K": [-0.1, 0.03, 0.29, null], "900 K": [-0.21, -0.02, 0.27, null]}, "conductivity_mass_in_electron_masses": {"300 K": [0.23, 0.24, 0.31, null], "600 K": [0.24, 0.25, 0.32, null], "900 K": [0.27, 0.27, 0.34, null]}, "seebeck_mass_in_electron_masses": {"300 K": [0.22, 0.22, 0.24, null], "600 K": [0.22, 0.22, 0.24, null], "900 K": [0.23, 0.23, 0.26, null]}, "highest_power_factor_over_relaxation_time_1e10_W_per_m_K2_s": {"300 K": 1.9, "600 K": 5.0, "900 K": 8.7}, "doping_at_that_power_factor_per_cm3": {"300 K": 9e+18, "600 K": 2e+19, "900 K": 5e+19}, "seebeck_coefficient_at_that_power_factor_microvolt_per_K": {"300 K": -134, "600 K": -139, "900 K": -142}, "gap_of_these_bands_eV": 2.05}, "structure": {"cell": {"a": 8.466, "b": 7.33, "c": 6.896}, "sites": [["Mg", "2a", 0, 0.1674, 0], ["Mg", "4b", 0.2496, 0.3337, 0.4996], ["Hg", "2a", 0, 0.833, 0.5028], ["Se", "2a", 0, 0.1767, 0.372], ["Se", "2a", 0, 0.8342, 0.8905], ["Se", "4b", 0.2425, 0.3378, 0.8718]], "relaxed_in": "r²SCAN+rVV10", "starting_structure": "a calculated one from the Alexandria database"}, "ground_state": {"method": "r²SCAN+rVV10", "program": "dft", "energy_above_hull_meV_per_atom": 30, "magnetic_order": "none"}, "notes_on_the_results": {"notes": ["The bands have a gap of 2.05 eV, against a gap of 2.15 eV without spin–orbit coupling.", "Within 0.3 eV of their bottom, the conduction bands have minima at Γ (one valley).", "The sums count the calculated bands' states within 1.2 eV of the band edges, with BoltzTraP2's limit on the Fermi function's argument (fd._FD_XMAX) set to 60. For the second set, our script finds the mean squared velocity at each energy in bins of 0.005 meV, on up to eight randomly shifted k-meshes.", "BoltzTraP2 interpolated the bands from 281 k-points that symmetry leaves distinct, and misses further points near the edges by about 1 meV. The crystal's lattice planes lie up to 8.5 Å apart, so each k-point near a band edge was put on a line of 12 across the zone, at right angles to those planes. As a check, the sums were repeated with lines of half as many, and with a Fourier series that is smoother from one line to the next, each time with other random shifts. That changes the given tables of Seebeck coefficients and conductivities by 5% or less, with a coefficient's size taken as at least 86 μV/K and at most 500. Any that it changes by over 5%, or doesn't give, is null, as is an axis's coefficient wherever its conductivity is. So is any mass or power factor that rests on one, or itself changes by over 10%, or whose best doping isn't settled.", "A Seebeck coefficient is also null where the Fermi level would lie over 0.5 eV beyond the gap, which wasn't calculated."]}, "run_times": {"this_property": ["r²SCAN single point, 2 runs (16 atoms): 12 s (24 k-points) and 42 s (96 k-points) on 4 vCPUs (AMD EPYC).", "r²SCAN single point with band energies (16 atoms, 24 k-points, bands at 54 k-points): 20 s on 16 vCPUs (AMD EPYC).", "r²SCAN single point with band energies (16 atoms, 24 k-points, bands at 9 k-points): 24 s on 4 vCPUs (AMD EPYC).", "r²SCAN+SOC single point with band energies, 3 runs (16 atoms, 24 k-points): from 42 s (bands at 26 k-points) to 85 s (bands at 65 k-points) on 16 vCPUs (AMD EPYC), summing to 3.0 min.", "r²SCAN+SOC single point with band energies, 2 runs (16 atoms, 24 k-points): 4.5 min (bands at 97 k-points) and 8.1 min (bands at 98 k-points) on 16 vCPUs (Intel Xeon).", "BoltzTraP2, band interpolation and Boltzmann transport, 3 runs (16 atoms, 24 bands): from 24 s (193 irreducible k-points) to 28 s (281 irreducible k-points) on 4 vCPUs (AMD EPYC), summing to 78 s.", "BoltzTraP2, band interpolation and search for valleys (16 atoms, 24 bands, 92 irreducible k-points): 3 s on 4 vCPUs (AMD EPYC).", "Together these used 4.4 vCPU-hours."]}}